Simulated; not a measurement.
{"step": "TiCpCl3* → TiCl3* + (Cp)*", "covered_by": "Ti*, 24 in the cell, or 17.6 a nm²", "abbreviations": {"Cp": "cyclopentadienyl, C5H5"}, "face": "C54-TiSi₂(111)", "about": "Part of a network of reactions for the thermal atomic layer deposition of TiSi2 on itself. The slab was cut from the crystal at rev-vdW-DF2's lattice (a = 4.805, b = 8.267, c = 8.541 Å), and is 6.9 Å thick, with its lowest 42% of atoms held and Si outermost. In rev-vdW-DF2 it had the lowest surface energy of 26 endings of 9 low-index faces that aren't polar, each in its smallest cell, at chemical potentials midway between those of the film's equilibria with its two neighbouring solids. In rev-vdW-DF2's tests of this slab with Cl, CO and an adatom, a finer k-mesh than the energies' moved an energy of adsorption by up to 0.01 eV (1.1%), a wider cell (where the site was the same) by 0.006 eV (0.5%), and more held layers by 0.04 eV (3.5%), where the percentages are of those energies' mean size. The film is taken to be this form of the crystal, though it may grow in another, or be amorphous.", "method": "Plane-wave PAW DFT in our DFT code. rev-vdW-DF2 made the structures and vibrations, from starts that learned potentials proposed, and r²SCAN+rVV10, optB88-vdW and RPBE are single points on those structures. optB88-vdW is close kin to rev-vdW-DF2, so their agreement shows little. RPBE has no dispersion, so it binds large fragments too weakly, to the slab and to each other. A star marks what is adsorbed. Energies are electronic, with no zero-point energy unless they say so. PET-MAD ran with D3 dispersion. The slab is Ti24Si48, with its lowest 30 atoms held, in a cell of 1.36 nm² by 27.5 Å, with a dipole correction. Its k-mesh is 2×2 shifted for structures and 3×3 for energies, which are extrapolated from a Gaussian smearing of 0.2 eV. Each energy had a search for lower electronic states. rev-vdW-DF2's also tested for a magnet, and the other methods have spin only where it found one. In a bond or a structure the slab's atoms are marked (s) and the layer's (l), and z is from the slab's highest atom under the layer alone. Atoms count as bonded within 1.22 times the sum of their covalent radii plus 0.1 Å, and hollows of different stacking aren't told apart. Wavenumbers are with the slab held still, so by the reduced mass the stretch of a bond to one of its atoms is too low, by up to about half where that atom is much the lighter. The layer is held still too, so the stretch of a heavy atom's bond to one of its light atoms can be several times too low. The layer serves as the surface. Its atoms stay near their places in the lowest arrangement found in which all touch the slab, and none of the slab's moves by over about 1.8 Å. Each energy is taken against that layer alone. Whatever the equation names is added to the whole layer. Whether such a layer would form, or last at a process's temperature, isn't tested here. Each reactant and product is at its lowest found, in a cell of its own with the whole layer.", "the_layer_alone_in_rev-vdW-DF2": {"copies_by_their_bonds": {"Ti to 2 Si": 6, "Ti to 1 Si": 6, "Ti to 4 Si and 2 Ti": 6, "Ti to 3 Si and 1 Ti": 6}, "contacts_of_bonding_length_between_copies": {"Ti–Ti": 78}, "it_rebuilds_the_face": "It moves atoms of the slab by up to about 0.9 Å."}, "search": "The learned potential PET-MAD began 64 scans, and refined the lowest. DFT tried 3 of its lowest paths, and a lower one may exist. Moves between sites are taken to be faster than the step.", "known_errors": ["Against 15 barriers of small molecules on Ru, Rh, Ir and NiAl, derived from measurements (three are those of functionals that match molecular beams, one of them RPBE), the mean absolute error was 0.41 eV (46% of the mean size) in rev-vdW-DF2, 0.50 (55%) in r²SCAN+rVV10, 0.35 (39%) in optB88-vdW and 0.16 (18%) in RPBE. On average rev-vdW-DF2 put the 7 from the gas 0.56 eV (77%) too low, the 5 splittings on the surface 0.29 eV (31%) too low and the 3 recombinations 0.28 eV (22%) too high. In rev-vdW-DF2, 29 differences between them of over 0.2 eV (0.87 on average) were 58% off, and 86% had the right sign. So rev-vdW-DF2 missed our pass mark (0.2 eV and 25%, with differences under 50% off and 85% right in sign). RPBE met it. Trends between faces are barely tested. No measured case had a halogen, a precursor or a large ligand, or was on Mo or a silicide.", "In all 26 whole reactions that were checked against tabulated enthalpies (of metal halides, carbonyls and RuO₄), all four methods put the way from the gaseous precursor to the film too far uphill, by a mean 1.6 to 1.9 eV a molecule (47% to 57% of the mean size). Their spread doesn't show this error, and how it's shared among the steps is unknown.", "That check is of clean faces. Among spectators only two values were checked, water's binding among O on Ru and CO's barrier to burning among O on Rh (with 0.44 of a layer, against the measured 0.5), and the mean absolute error was 0.18 eV (20% of the mean size) in rev-vdW-DF2, 0.33 (37%) in r²SCAN+rVV10, 0.18 (21%) in optB88-vdW and 0.27 (30%) in RPBE. These are too few for a pass.", "A lower arrangement may exist. A fragment that is no step's reactant has seldom had such a start.", "Of 161 random states and tops on covered faces, a search twice as long from another seed found one lower by over 0.1 eV for 29 (18%), by 1.12 eV at most, and only a higher one for 25. It found one for 1 of the 2 that had none.", "In 14 random cases with no spin in the narrower cells, VASP's r²SCAN+rVV10 gave the saddles' heights over their two ends within 0.008 eV of this program's on average (1.0% of their mean size), and 0.04 eV at worst."], "outcome": "The top is a saddle that was converged on DFT's forces, with a negative curvature along its mode. DFT relaxations from its two sides gave the structures before and after it. Those could stop at 0.05 eV/Å, so either may be a shelf and no true minimum. It's the highest point of a path of several stages, not all of which DFT followed. The reactants are still whole on both sides of this saddle, so it only changes how they're bound. A further search went on from there towards the products, and its top lies 1.40 eV lower in rev-vdW-DF2.", "top_above_the_reactants_eV": {"covered": {"rev-vdW-DF2": 0.73, "r²SCAN+rVV10": 0.7, "optB88-vdW": 0.7, "RPBE": 0.91, "range": "0.21 eV, 28% of their mean size (0.03 eV without RPBE)"}, "clean": {"rev-vdW-DF2": 0.93, "r²SCAN+rVV10": 1.06, "optB88-vdW": 1.06, "RPBE": 1.73}}, "top_above_the_free_molecule_eV": {"covered": {"rev-vdW-DF2": -3.86, "r²SCAN+rVV10": -3.96, "optB88-vdW": -3.92, "RPBE": -1.73, "range": "2.23 eV, 66% of their mean size (0.10 eV without RPBE)", "signs": "agree"}, "clean": {"rev-vdW-DF2": 0.34, "r²SCAN+rVV10": 0.46, "optB88-vdW": 0.34, "RPBE": 2.1}}, "rise_of_the_top_from_the_clean_face_eV": {"rev-vdW-DF2": -4.2, "r²SCAN+rVV10": -4.43, "optB88-vdW": -4.26, "RPBE": -3.83, "range": "0.60 eV, 14% of their mean size (0.23 eV without RPBE)", "signs": "agree"}, "rates": {"about": "By transition-state theory, at kT/h over the highest in free energy of the top and the two sides, with no tunnelling, diffusion or count of equivalent paths. Where two fragments meet, a constant is per site, and is to be multiplied by both coverages. The adsorbate's atoms vibrate harmonically on a rigid slab, with imaginary modes and those under 50 cm⁻¹ raised to that, which understates the entropy of what is loosely bound. They leave out the layer's own vibrations and the entropy of its arrangements. The products apart have no energy here, so no rise to them is counted.", "°C": [200, 300, 400], "forward": {"rev-vdW-DF2_zero_point_change_to_the_top_eV": -0.11, "rev-vdW-DF2_prefactor_over_the_top_at_300_°C_per_s": "5.4e+12", "log10_rate_constant_per_s": {"rev-vdW-DF2": [6.1, 7.3, 8.2], "r²SCAN+rVV10": [6.4, 7.6, 8.4], "optB88-vdW": [6.4, 7.6, 8.4], "RPBE": [4.2, 5.7, 6.8], "range": [2.2, 1.9, 1.6], "range_without_RPBE": [0.3, 0.3, 0.2]}}, "from_the_gas": {"about": "Of an ideal gas that is trapped at every collision, and then either leaves or takes this step, on 15 sites a nm².", "collisions_per_site_and_s_at_10_Pa": [5500.0, 5000.0, 4600.0], "log10_chance_per_collision": {"rev-vdW-DF2": [0.0, 0.0, 0.0], "r²SCAN+rVV10": [0.0, 0.0, 0.0], "optB88-vdW": [0.0, 0.0, 0.0], "RPBE": [0.0, 0.0, 0.0], "range": [0.0, 0.0, 0.0], "range_without_RPBE": [0.0, 0.0, 0.0]}}}, "in_rev-vdW-DF2": {"apart": {"TiCpCl3*": "Ti to 4 Ti; C to 1 Ti (×2); Cl to 2 Ti (×2); Cl to 1 Ti"}, "along_the_path": {"before": {"eV_against_the_top_on_the_structures_mesh": 0.0, "parting_Ti1–C6_Å": 2.25, "bonded": "Ti to 4 Ti; C to 1 Ti; C to 2 Ti; Cl to 1 Ti; Cl to 2 Ti; Cl to 3 Ti"}, "top": {"eV_against_the_top_on_the_structures_mesh": 0.0, "parting_Ti1–C6_Å": 2.21, "bonded": "Ti to 4 Ti; C to 1 Ti (×2); C to 2 Ti; Cl to 1 Ti; Cl to 2 Ti; Cl to 3 Ti"}, "after": {"eV_against_the_top_on_the_structures_mesh": -0.09, "parting_Ti1–C6_Å": 2.18, "bonded": "Ti to 4 Ti; C to 1 Ti (×2); C to 2 Ti; H to 1 Ti; Cl to 1 Ti; Cl to 2 Ti (×2)"}}, "at_the_top": {"bonds_to_the_slab_Å": {"Ti1–Ti(l)": [2.6, 2.88, 3.16, 3.31], "C2–Ti(l)": [2.39], "C8–Ti(l)": [2.58], "C10–Ti(l)": [2.1, 2.41], "Cl12–Ti(l)": [2.42], "Cl13–Ti(l)": [2.46, 2.52], "Cl14–Ti(l)": [2.6, 2.68, 2.97]}, "own_bonds_Å": {"Ti1–C4": 2.45, "C2–C4": 1.43, "Ti1–C6": 2.21, "C4–C6": 1.41, "Ti1–C8": 2.39, "C6–C8": 1.46, "C2–C10": 1.5, "C8–C10": 1.5, "Ti1–Cl12": 2.52, "Ti1–Cl13": 2.64, "Ti1–Cl14": 2.52}, "bader_charge_e": "not given, as its basins were doubtful", "work_function_eV": {"the_layer_alone": 3.52, "with_it": 3.68}, "moment_of_the_cell_μB": {"the_layer_alone": 4.54, "with_it": 3.13}, "wavenumbers_cm-1": "69i 56 69 88 109 131 137 149 157 163 187 197 205 213 226 250 314 361 575 588 671 710 728 771 796 833 865 896 983 985 1034 1053 1097 1208 1264 1333 1391 2519 2931 3065 3109 3129", "structure_Å": "Ti1 0.00 0.00 4.14; C2 -1.84 -2.07 4.77; H3 -2.93 -2.10 4.85; C4 -1.00 -1.51 5.79; H5 -1.35 -1.02 6.69; C6 0.34 -1.75 5.43; H7 1.22 -1.59 6.05; C8 0.31 -2.37 4.10; H9 1.23 -2.77 3.65; C10 -1.05 -2.95 3.85; H11 -1.20 -4.07 3.94; Cl12 0.55 2.36 4.83; Cl13 2.63 -0.20 3.99; Cl14 -2.16 0.99 3.30; Ti(l) 1.53 -0.38 1.72; Ti(l) 1.17 2.64 2.51; Ti(l) -1.47 -1.39 2.51; Ti(l) -0.52 0.99 1.18; Ti(l) -1.34 -4.10 1.76; Ti(l) 4.28 -1.16 2.45; Ti(l) -1.63 3.41 1.67"}}, "notes": ["TiCpCl3* is bound differently on the clean face (no bond to the slab), so the two faces' values are of unlike states.", "The two faces' tops are bound in unlike ways, so their difference includes a change of path."], "doubts": ["Some of these results are doubtful; see the notes after them."], "notes_on_the_results": {"doubts": ["TiCpCl3* had the program's warning on its electronic state: changed order.", "In rev-vdW-DF2 3 of 5 starts of TiCpCl3* didn't stay as they were. The lowest of those became TiCpCl2* + Cl*, 0.69 eV below the given state, which may be short-lived.", "On PET-MAD 76 of 112 starts of TiCpCl3* broke up, so it may split as it lands. Its state is only the lowest that stayed whole.", "The top has a moment in r²SCAN+rVV10 that differs from rev-vdW-DF2's by over 2 μB, so that energy may include the slab's own magnetism."]}, "run_times": ["a search for a fragment's layers with the learned potential PET-MAD (104 atoms): 3,936 s on 16 vCPUs (AMD EPYC).", "anneals by molecular dynamics, and relaxations with a learned potential, and not DFT (96 atoms): 111 s on one shared H100.", "relaxations with a learned potential, and not DFT (96 atoms): 1 s on one shared H100.", "rev-vdW-DF2 relaxation of a slab in our DFT code, 5 runs (96 atoms): 233 to 412 s each on 16 vCPUs (AMD EPYC, Intel Xeon).", "rev-vdW-DF2 single point on a slab in our DFT code, with a search for lower electronic states, 3 runs (96 atoms): 186 to 1,286 s each on 16 vCPUs (AMD EPYC).", "a search for a fragment's poses with the learned potential PET-MAD (110 atoms): 1,924 s on 16 vCPUs (AMD EPYC).", "a search for a step's saddles with the learned potential PET-MAD, 2 runs (110 atoms): 2,804 to 4,276 s each on 16 vCPUs (AMD EPYC).", "rev-vdW-DF2 search for a saddle and its ends in our DFT code, with the learned potential PET-MAD choosing the steps, 2 runs (110 atoms): 1,594 to 5,027 s each on 16 vCPUs (AMD EPYC).", "r²SCAN+rVV10 single point on a slab in our DFT code, with a search for lower electronic states (96 atoms): 538 s on 16 vCPUs (AMD EPYC).", "optB88-vdW single point on a slab in our DFT code, with a search for lower electronic states (96 atoms): 367 s on 16 vCPUs (AMD EPYC).", "RPBE single point on a slab in our DFT code, with a search for lower electronic states (96 atoms): 251 s on 16 vCPUs (AMD EPYC).", "rev-vdW-DF2 single point on a slab in our DFT code, with a search for lower electronic states (110 atoms): 447 s on 32 vCPUs (AMD EPYC).", "r²SCAN+rVV10 single point on a slab in our DFT code, with a search for lower electronic states (110 atoms): 495 s on 32 vCPUs (AMD EPYC).", "optB88-vdW single point on a slab in our DFT code, with a search for lower electronic states (110 atoms): 199 s on 32 vCPUs (AMD EPYC).", "RPBE single point on a slab in our DFT code, with a search for lower electronic states (110 atoms): 199 s on 32 vCPUs (AMD EPYC).", "rev-vdW-DF2 force constants of an adsorbate by finite differences in our DFT code, 3 runs (110 atoms): 720 to 1,112 s each on 16 vCPUs (AMD EPYC)."]}